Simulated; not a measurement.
{"formula": "La2CoSi2", "space_group": "C2/m", "property": "magnetic ground state among collinear orders", "method": {"name": "r²SCAN", "program": "dft", "known_error": "On metals of V to Ni other than oxides and halides in our tests, it told rightly whether a magnet has a net moment or is an antiferromagnet in 82 of 96, made strong magnets' net moments 14% too large on average, and gave moments to 13 of 22 that have no magnetic order. Its competing phases and elements may have used any of our builds. Put on one zero, their energies agreed within 0.13 meV per atom in nine of ten, but about one magnetic run in fifty ended in another state."}, "notes": ["The moments are spins alone, and a site's is that within a sphere whose radius is about 0.4 of its atom's shortest bond.", "A label such as La2 counts that element's sites, in the structure's order.", "r²SCAN puts the magnetic metals Cr, Fe and Co too low in energy beside many of their compounds, so one that has been made can seem unstable, most of all where that element is among its competing phases.", "Plain r²SCAN's moments in the antiferromagnetic metals that we tested were about right where the measured ones are large, but 1 to 2 μB too high where those are about 2 μB or less. Plain r²SCAN also gives moments, small or large, to many metals that have no magnetic order."], "caution": "Some of these results are doubtful; see the notes after them.", "values": {"magnetic_order": "antiferromagnetic", "kind_of_order_is_decided_in_this_method": true, "net_moment_μB_per_formula_unit": 0.0, "site_moments_μB": {"La2": [0.06, -0.06], "Co": [1.38, -1.38]}, "list_of_orders": [{"order": "the ground state's order (spins opposed in all of the Co–Co pairs at 4.25 Å, none at 4.79 Å, half at 5.10 Å and all at 6.20 Å)", "energy_meV_per_magnetic_atom": -21}, {"order": "spins opposed in all of the Co–Co pairs at 4.25 Å, all at 4.79 Å, half at 5.10 Å and all at 6.20 Å", "energy_meV_per_magnetic_atom": -14.7}, {"order": "spins opposed in none of the Co–Co pairs at 4.25 Å, all at 4.79 Å, none at 5.10 Å and none at 6.20 Å", "energy_meV_per_magnetic_atom": -13.7}, {"order": "spins opposed in none of the Co–Co pairs at 4.25 Å, all at 4.79 Å, all at 5.10 Å and none at 6.20 Å", "energy_meV_per_magnetic_atom": -12.7}, {"order": "parallel spins", "energy_meV_per_magnetic_atom": 0}]}, "structure": {"cell": {"a": 11.199, "b": 4.247, "c": 10.871, "beta": 118.38}, "sites": [["La", "4i", 0.1137, 0, 0.4055], ["La", "4i", 0.2929, 0, 0.8558], ["Co", "4i", 0.4612, 0, 0.1998], ["Si", "4i", 0.0387, 0, 0.9117], ["Si", "4i", 0.403, 0, 0.3819]], "relaxed_in": "r²SCAN", "starting_structure": "a guess, made by putting other elements into a known structure and scaling its cell"}, "ground_state": {"method": "r²SCAN", "program": "dft", "energy_above_hull_meV_per_atom": 86}, "notes_on_the_results": {"notes": ["By their coarse meshes of k-points, the list's energies can be several meV off.", "Another structure of this formula, one built by analogy in space group C2/m too but with its atoms arranged differently, lies 6 meV per atom below the crystal.", "Spins are opposed in all of the Co–Co pairs at 4.25 Å and in none at 4.82 Å. The spins form (1 1 −1) layers 1.9 to 2.0 Å apart, two up and two down.", "This is the lowest state found from 13 collinear starts. The list's distances and energies, per Co, are from rougher runs with fewer k-points, on the structure relaxed from parallel spins. With the two compared states relaxed and with the full k-points, this state lies 27 meV per Co below parallel spins. The list leaves out further states, from −8.9 up.", "In its magnetic order, a distortion shifts atoms by up to 0.02 Å, which is averaged out in the structure that is given."]}}